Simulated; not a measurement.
{"formula": "Zn4(P2S6)3", "space_group": "C2/m", "property": "lattice thermal conductivity", "of": {"temperature_K": 300}, "method": {"name": "the phonons' Boltzmann equation with three-phonon, four-phonon and isotope scattering, and wave-like tunnelling between branches, on forces from r²SCAN+rVV10", "program": "The DFT code, phono3py 4.13 and FourPhonon 1.3, with our own scripts for the force constants", "known_error": "In our test of r²SCAN+rVV10 near 300 K on 14 crystals of layers or chains, and none of molecules, it was typically a factor of 1.4 from the measured value, and mostly too high."}, "notes": ["The conductivity is a mean over directions, for the perfect lattice as it is at 0 K, whether or not that survives to this temperature.", "The force constants were fitted to the forces in 70 randomly displaced supercells, with Born charges found by perturbation theory with r²SCAN.", "Across weak bonds the value is the least sure: in three layered crystals, other random supercells moved it by 11 to 24%, and the ratio of the best direction to the worst by up to 37%.", "The strongest bonds set the cubic forces' share, which says little of a loosely held atom.", "The carriers' medians are weighted by the heat that each mode carries, and that of the free path needn't be the product of the other two. These medians follow whichever modes still carry the heat, so more scattering can raise them.", "The carriers' speed along a direction is only its part that way, and the figures that name no direction are of the mean.", "Branches are counted from the lowest at each wavevector.", "The phonons' mesh has 210 wavevectors, and a listed mode's share of the heat is that of all its equivalent wavevectors together. The modes nearest Γ also stand for the longer waves that the mesh misses, so their shares, and those of the lowest frequencies, depend on the mesh.", "Tunnelling between branches is in the conductivity, and is left out of the shares of the heat and of the medians.", "The grains' walls are taken to scatter every phonon. The values by axis within one grain have the bulk crystal's tunnelling.", "An element's sites are numbered in the order in which the structure lists them.", "Wavevectors q are in the reciprocal axes of the conventional cell.", "The remaining notes are on the crystal's structure and ground state.", "The gap in r²SCAN+rVV10 is typically 20 to 30% too narrow, by our tests."], "values": {"conductivity_W_per_m_K": 1.5, "conductivity_by_axis_W_per_m_K": {"a": 1.4, "b": 2.3, "c": 0.88}, "isotopically_pure_conductivity_W_per_m_K": 1.5, "conductivity_in_100_nm_grains_W_per_m_K": 1.1, "conductivity_by_axis_within_one_100_nm_grain_W_per_m_K": {"a": 1.0, "b": 1.6, "c": 0.64}, "frequency_below_which_heat_is_carried_in_100_nm_grains_cm-1": {"50%": 35, "90%": 93}, "percent_of_heat_by_the_lowest_three_branches_in_100_nm_grains": 73, "lattice_thermal_diffusivity_mm2_per_s": 0.99, "isochoric_heat_capacity_MJ_per_m3_K": 1.56, "heat_carriers": {"median_free_path_nm": 40, "median_speed_km_per_s": 2.0, "median_lifetime_ps": 14, "percent_of_heat_capacity_that_carries_half_the_heat": 0.56}, "heat_carriers_along_the_best_direction": {"median_speed_km_per_s": 2.0, "median_lifetime_ps": 13, "percent_of_heat_capacity_that_carries_half_the_heat": 0.3}, "heat_carriers_along_the_worst_direction": {"median_speed_km_per_s": 1.2, "median_lifetime_ps": 16, "percent_of_heat_capacity_that_carries_half_the_heat": 0.27}, "frequency_below_which_heat_is_carried_cm-1": {"50%": 33, "90%": 73}, "percent_of_heat_by_frequency_cm-1": {"0 to 20": 19, "20 to 40": 55, "40 to 60": 12, "60 to 80": 5, "80 to 100": 3, "100 to 120": 2, "over 120": 4}, "percent_of_heat_by_branch": {"1": 27, "2": 29, "3": 24, "4": 3, "5": 2, "6": 2, "7 to 84": 13}, "modes_that_carry_the_most_heat": [{"branch": 3, "at": "q = (0, 1/5, 1/7)", "equivalent_wavevectors": 4, "frequency_cm-1": 33, "speed_km_per_s": 4.2, "lifetime_ps": 17, "percent_of_heat": 4.6}, {"branch": 3, "at": "q = (0, 1/5, 0)", "equivalent_wavevectors": 2, "frequency_cm-1": 31, "speed_km_per_s": 4.6, "lifetime_ps": 22, "percent_of_heat": 3.6}, {"branch": 3, "at": "q = (1/3, 1/5, 0)", "equivalent_wavevectors": 4, "frequency_cm-1": 36, "speed_km_per_s": 3.7, "lifetime_ps": 13, "percent_of_heat": 2.6}, {"branch": 2, "at": "q = (0, 1/5, 0)", "equivalent_wavevectors": 2, "frequency_cm-1": 15, "speed_km_per_s": 2.4, "lifetime_ps": 55, "percent_of_heat": 2.6}, {"branch": 1, "at": "q = (1/3, 0, 0)", "equivalent_wavevectors": 2, "frequency_cm-1": 12, "speed_km_per_s": 2.0, "lifetime_ps": 86, "percent_of_heat": 2.5}, {"branch": 2, "at": "q = (1/3, 0, 0)", "equivalent_wavevectors": 2, "frequency_cm-1": 14, "speed_km_per_s": 2.3, "lifetime_ps": 58, "percent_of_heat": 2.4}, {"branch": 1, "at": "q = (1/3, 1/5, 0)", "equivalent_wavevectors": 4, "frequency_cm-1": 15, "speed_km_per_s": 2.0, "lifetime_ps": 40, "percent_of_heat": 2.2}, {"branch": 3, "at": "q = (1/3, 0, 0)", "equivalent_wavevectors": 2, "frequency_cm-1": 22, "speed_km_per_s": 3.5, "lifetime_ps": 23, "percent_of_heat": 2.1}], "heat_capacity_weighted_anharmonic_linewidth_percent_of_frequency": 1.8, "cubic_forces_at_classical_thermal_displacements_percent_of_harmonic": 16, "four_phonon_percent_of_heat_carrying_phonons_scattering": 12, "tunnelling_percent_of_conductivity": 9}, "structure": {"cell": {"a": 18.169, "b": 10.608, "c": 6.531, "beta": 95.74}, "sites": [["Zn", "8j", 0.1255, 0.1738, 0.1751], ["P", "4i", 0.0241, 0, 0.8495], ["P", "4i", 0.2805, 0, 0.1228], ["P", "4i", 0.3751, 0, 0.7923], ["S", "4i", 0.0733, 0, 0.3441], ["S", "4i", 0.2583, 0, 0.7954], ["S", "4i", 0.3966, 0, 0.119], ["S", "8j", 0.0804, 0.1621, 0.829], ["S", "8j", 0.0842, 0.3498, 0.3419], ["S", "8j", 0.2474, 0.3383, 0.7469]], "relaxed_in": "r²SCAN+rVV10", "starting_structure": "a measured one from the Crystallography Open Database"}, "ground_state": {"method": "r²SCAN+rVV10", "program": "dft", "energy_above_hull_meV_per_atom": 0, "magnetic_order": "none"}, "notes_on_the_results": {"notes": ["The conductivity would be 16% higher without four-phonon scattering, and 1% lower in the relaxation-time approximation.", "Our own correction for the longest sound waves, which phono3py's mesh samples poorly, gives 16% of the conductivity.", "Tunnelling isn't calculated again for the mean values without four-phonon scattering, with one isotope of each element and in grains, but is held at 0.13 W/(m K).", "By the fitted force constants, the lowest optical mode at Γ is 56 cm⁻¹, with 87% of its kinetic energy on S (47% on S6 and 23% on S5); and the lowest mode of the waves that double the cell, at q = (0, 0, 1/2), is 17 cm⁻¹, moving the atoms mostly along b, with 56% of its kinetic energy on S (14% on S6 and 13% on S5), 26% on Zn and 18% on P. Under 40 cm⁻¹ the fit can be off by tens of cm⁻¹, and can hide a weak instability.", "A separate calculation of its harmonic spectrum, by frozen waves, found no imaginary mode at its own wavevectors."]}, "run_times": {"this_property": ["Drawing of randomly displaced supercells: 2 s on 4 vCPUs (AMD EPYC).", "r²SCAN+rVV10 single point, 49 runs: from 27 s (112 atoms, 3 k-points) to 4.5 min (140 atoms, 2 k-points) on 4 vCPUs, summing to 50 min.", "r²SCAN+rVV10 single point, 20 runs: from 14 s (112 atoms, 2 k-points) to 67 s (140 atoms, 12 k-points) on 16 vCPUs, summing to 9.0 min.", "r²SCAN+rVV10 single point, 5 runs (140 atoms): from 3 s (4 k-points) to 4 s (12 k-points) on one H100 GPU, summing to 17 s.", "r²SCAN DFPT permittivity and Born charges with their ground state (28 atoms, 30 k-points, further k-points of its own for the field's response): 62 s on 16 vCPUs (AMD EPYC).", "phono3py and FourPhonon, phonon Boltzmann transport with three-phonon scattering and randomly sampled four-phonon processes, after a fit of force constants to given forces (28 atoms, 210 three-phonon q-points): 7.7 min on 16 vCPUs (Intel Xeon).", "Together these used 8.1 vCPU-hours and 17 s of an H100."]}}